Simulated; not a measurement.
{"formula": "Mg2Co5CuB2", "space_group": "Pbam", "property": "relaxed structure and formation energy", "method": {"name": "r²SCAN", "program": "dft", "known_error": "On magnetic metals in our tests, it missed measured formation enthalpies by 0.08 eV per atom and volumes by 2% on average. Its competing phases and elements may have used any of our builds. Put on one zero, their energies agreed within 0.13 meV per atom in nine of ten, but about one magnetic run in fifty ended in another state."}, "notes": ["A learned potential took the relaxation's first steps, and DFT finished it. No distortion of lower symmetry was looked for, except any that an order of spins or orbitals brings, so the crystal may be unstable against one.", "The hull is built from a list of measured and predicted phases of these elements, in the same method. Most of those were relaxed by a learned potential and then loosely by DFT, which in a few left the potential's cell as it was.", "In our tests the cohesive energies of 22 transition metals missed by 0.4 eV per atom on average, and a compound carries its elements' errors in proportion.", "The states at the Fermi level are averaged over about 0.1 eV.", "A label such as Co1 counts that element's sites, in the structure's order.", "Our list of phases has no other structure of this formula, so none was compared.", "r²SCAN puts the magnetic metals Cr, Fe and Co too low in energy beside many of their compounds, so one that has been made can seem unstable, most of all where that element is among its competing phases. In our tests, the formation energies of CoSb, Co₂P, Zr₂Co, HfCo₂, FeGe, FeSi and Cr₃Si lay about 0.1 to 0.2 eV per atom above measured ones, but those of Pt's alloys with Cr or Fe (CrPt₃, FePt, FePt₃ and Fe₃Pt) lay about as far below.", "r²SCAN can give a metal moments that are too large, or that the real one lacks, and can choose the wrong order."], "caution": "Some of these results are doubtful; see the notes after them.", "values": {"formation_energy_eV_per_atom": -0.042, "energy_above_hull_meV_per_atom": 103, "cohesive_energy_eV_per_atom": 4.37, "band_gap_eV": 0.0, "states_at_fermi_level_per_eV_per_atom": 0.43, "unenhanced_sommerfeld_coefficient_mJ_per_K2_per_mol_of_atoms": 1.02, "density_g_per_cm3": 6.64, "volume_Å3_per_atom": 10.71, "magnetic_order": "antiferromagnetic", "kind_of_order_is_decided_in_this_method": true, "net_moment_μB_per_formula_unit": 0.0, "dimensions_of_bonding": 3, "is_polar": false, "nearest_neighbours_Å": {"Co–B": 2.02, "Co–Cu": 2.48, "Mg–B": 2.51}, "neighbours": {"Mg": "3 B (1 at 2.51, 1 at 2.58 and 1 at 2.72 Å), 10 Co at 2.60 to 2.74 Å, 1 Cu at 2.80 Å and 2 Mg at 2.84 Å", "Co1": "4 B at 2.07 Å, 4 Co (2 at 2.47 and 2 at 2.56 Å) and 4 Mg at 2.60 Å", "Co2": "2 B at 2.04 Å (88° apart), 3 Co (1 at 2.39, 1 at 2.47 and 1 at 2.60 Å), 2 Cu at 2.48 Å and 4 Mg (2 at 2.70 and 2 at 2.74 Å)", "Co3": "2 B at 2.02 Å (89° apart), 3 Co (1 at 2.39, 1 at 2.56 and 1 at 2.60 Å), 2 Cu at 2.50 Å and 4 Mg (2 at 2.66 and 2 at 2.71 Å)", "Cu": "8 Co (4 at 2.48 and 4 at 2.50 Å), 2 Mg at 2.80 Å and 2 Cu at 2.84 Å [cuboctahedron]", "B": "6 Co (2 at 2.02, 2 at 2.04 and 2 at 2.07 Å) and 3 Mg (1 at 2.51, 1 at 2.58 and 1 at 2.72 Å)"}, "lowest_mixture_of_other_formulas": [{"formula": "Mg10Co19B16", "space_group": "I-43m", "share_of_atoms": 0.562, "formation_energy_eV_per_atom": -0.221, "structure_is_by_analogy": true}, {"formula": "Co", "share_of_atoms": 0.263}, {"formula": "MgCu2", "space_group": "Fd-3m", "share_of_atoms": 0.125, "formation_energy_eV_per_atom": -0.126, "structure_is_from": "the Materials Project"}, {"formula": "Mg2Cu", "space_group": "Fddd", "share_of_atoms": 0.05, "formation_energy_eV_per_atom": -0.095, "structure_is_from": "the Materials Project"}], "energy_above_that_mixture_meV_per_atom": 103}, "structure": {"cell": {"a": 8.447, "b": 8.925, "c": 2.841}, "sites": [["Mg", "4g", 0.2064, 0.1459, 0], ["Co", "2b", 0, 0, 0.5], ["Co", "4h", 0.0343, 0.725, 0.5], ["Co", "4h", 0.2173, 0.3974, 0.5], ["Cu", "2c", 0, 0.5, 0], ["B", "4g", 0.115, 0.8703, 0]], "relaxed_in": "r²SCAN", "before_relaxation": {"source": "a calculated one from the Alexandria database", "space_group": "P4/mbm", "cell": {"a": 8.813, "c": 2.774}, "sites": [["Mg", "4g", 0.1772, 0.6772, 0], ["Co", "2c", 0, 0.5, 0.5], ["Co", "8j", 0.0682, 0.2215, 0.5], ["Cu", "2a", 0, 0, 0], ["B", "4g", 0.3762, 0.8762, 0]]}}, "notes_on_the_results": {"notes": ["The crystal's relaxation began in space group P4/mbm with 20 atoms in the primitive cell, and didn't keep that symmetry.", "The formation energy is relative to hcp Mg, ferromagnetic fcc Co (lower in r²SCAN than its usual form), fcc Cu and α-rhombohedral B.", "Against the structure on which the magnetic orders were first compared, the lowest one's relaxation strains the crystal by up to 3.9% and shifts atoms by up to 0.37 Å."]}, "run_times": {"relaxation_and_ground_state": ["The learned potential PET-OMat, first guess at the structure, which DFT may not use (20 atoms): 8 s on 4 vCPUs (Intel Xeon).", "r²SCAN single point, 2 runs (20 atoms): 24 s (224 k-points, light settings) and 28 s (40 k-points, spin-polarised) on 4 vCPUs (Intel Xeon).", "r²SCAN single point, 90 runs (spin-polarised): from 16 s to 2.6 min (both of those: 20 atoms, 224 k-points, light settings) on 16 vCPUs, summing to 92 min.", "r²SCAN relaxation, 11 runs (20 atoms): from 21 s (162 k-points, 6 steps) to 3.0 min (162 k-points, spin-polarised, 9 steps) on 16 vCPUs (Intel Xeon), summing to 13 min.", "r²SCAN single point, 2 runs (40 atoms, 128 k-points, spin-polarised, light settings): 74 to 91 s each on 16 vCPUs (Intel Xeon).", "r²SCAN relaxation, with its SCF unconverged (40 atoms, 90 k-points, spin-polarised): 5.8 min on 16 vCPUs (Intel Xeon).", "r²SCAN relaxation (40 atoms, 90 k-points, spin-polarised, 6 steps): 31 min on 32 vCPUs (Intel Xeon).", "r²SCAN single point with band energies (20 atoms, 384 k-points, bands at 315 k-points, spin-polarised): 2.4 min on 16 vCPUs (Intel Xeon).", "Together these used 47 vCPU-hours."]}}